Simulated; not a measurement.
{"formula": "BaCu5GaP2", "space_group": "P4/mmm", "property": "plasma frequency and Fermi velocity", "method": {"name": "r²SCAN", "program": "The DFT code and BoltzTraP2 26.3.1", "known_error": "In our tests on 28 metals, its plasma frequencies missed the measured ones by 13% in the median and were mostly too high, most of all in the magnets Fe and FeSn, at 1.7 and 2.6 times the measured."}, "notes": ["BoltzTraP2 interpolated the bands from 324 irreducible k-points. The sums over the Fermi surface are at 300 K, without spin–orbit coupling. The plasma frequency is Drude's, unscreened. All electrons are taken to have one mean free path λ, which isn't calculated. Correlations that make electrons heavier are left out."], "structure": {"cell": {"a": 4.01, "c": 9.088}, "sites": [["Ba", "1a", 0, 0, 0], ["Cu", "1d", 0.5, 0.5, 0.5], ["Cu", "4i", 0, 0.5, 0.3266], ["Ga", "1b", 0, 0, 0.5], ["P", "2h", 0.5, 0.5, 0.2032]], "relaxed_in": "r²SCAN", "starting_structure": "a calculated one, made by putting other elements into a structure from the Materials Project or the Crystallography Open Database and relaxing it with the learned potential PET-OMat"}, "values": {"plasma_frequency_eV": 4.5, "rms_fermi_velocity_1e5_m_per_s": 7.07, "resistivity_times_mean_free_path_1e-16_ohm_m2": 18.1, "lowest_plasma_frequency_eV": 3.48, "highest_plasma_frequency_eV": 4.93, "resistivity_times_mean_free_path_along_best_axis_1e-16_ohm_m2": 15.4, "resistivity_times_mean_free_path_along_worst_axis_1e-16_ohm_m2": 27.7}, "ground_state": {"method": "r²SCAN", "program": "dft", "energy_above_hull_meV_per_atom": 0, "magnetic_order": "none"}, "notes_on_the_results": {"notes": ["The plasma frequency is 4.93 eV in the ab plane and 3.48 along c, with a root mean square of 4.50. On their own k-mesh, these sums have 0.25 states per eV and atom at the Fermi level.", "The resistivity times λ is 15.4 × 10⁻¹⁶ Ω m² in the ab plane and 27.7 along c, with a harmonic mean of 18.1."]}, "run_times": {"this_property": ["r²SCAN single point with band energies, 2 runs (9 atoms, 294 k-points): 14 s (bands at 135 k-points) and 17 s (bands at 60 k-points) on 4 vCPUs (AMD EPYC).", "r²SCAN single point with band energies, 3 runs (9 atoms, 294 k-points): from 10 s to 13 s (both of those: bands at 320 k-points) on 16 vCPUs (AMD EPYC), summing to 34 s.", "BoltzTraP2, band interpolation and Boltzmann transport, 3 runs (9 atoms): from 7 s (4 bands, 60 irreducible k-points) to 8 s (5 bands, 324 irreducible k-points) on 4 vCPUs (Intel Xeon), summing to 23 s.", "Together these used 13 vCPU-minutes."]}}